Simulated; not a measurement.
{"formula": "La2Ni3Si2", "space_group": "P2_1/c", "property": "orbital make-up of the electronic states", "method": {"name": "r²SCAN, with Löwdin's projections of the states", "program": "our DFT code", "known_error": "In our tests on 61 crystals, our DFT code and VASP agreed within 0.05 eV on a centre and 1 point on a share nine times in ten, but another choice of orbitals often changes a share by 10 to 60% of itself, and typically moves a centre by 0.1 eV, or by 0.3 for an early metal's d and 0.7 for a metal's p."}, "notes": ["Our DFT code projects the states on free atoms' orbitals, made orthogonal by Löwdin's method, and our own script averages over energy, so counts and shares are approximate.", "A shell's centre is the mean energy of the middle 80% of its filled states, over all its element's atoms, and its marks are the means around their 10% and 90% points. Its count includes its share of the bonds, so a formally empty shell has one too.", "Energies are from the Fermi level, and states are counted down to −12 eV, or −17 for La 5d and Si 3p. A shell may have gaps between its marks, so its centre is a mean and needn't be a level. Weight in a distant band can pull a mark far out, and the centre too.", "Densities of states are of both spins, and are converged to about 5%, except beside narrow peaks and in dips. Those at the Fermi level are averaged over about 0.1 eV, so beside a steep edge they take in its tail.", "The rest of the states lies in shells that aren't named, such as most elements' outer s, or in no orbital, as between the atoms. Most metals' empty p shells aren't projected on, so their neighbours' counts and shares take in part of that weight.", "The d shell of La is wide enough to take in part of the neighbours' states, so its weight in the filled states and at the Fermi level can be too high.", "The f shell of La is empty in the free atom, so its count is mixed in from other states, and its weight in the filled states and at the Fermi level depends much on the projection."], "values": {"filled_shells": {"La 5d": {"electrons_per_atom": 2.2, "centre_eV": -2.49, "lower_mark_eV": -6.7, "upper_mark_eV": -0.4}, "La 4f": {"electrons_per_atom": 0.2, "centre_eV": -1.78, "lower_mark_eV": -4.3, "upper_mark_eV": -0.4}, "Ni 3d": {"electrons_per_atom": 8.9, "centre_eV": -2.14, "lower_mark_eV": -3.6, "upper_mark_eV": -1.1}, "Si 3p": {"electrons_per_atom": 3.1, "centre_eV": -3.04, "lower_mark_eV": -5.1, "upper_mark_eV": -0.7}}, "states_at_the_fermi_level_per_eV_per_atom": 0.55, "mean_states_per_eV_per_atom_in_ranges_from_the_fermi_level": {"−1.5 to 0 eV": 0.88, "−0.3 to 0 eV": 0.5, "0 to 0.3 eV": 0.66, "0 to 1.5 eV": 0.65}, "shares_at_the_fermi_level_percent": {"La 5d": 38, "Ni 3d": 31, "Si 3p": 15, "La 4f": 4, "the rest": 12}, "states_at_the_fermi_level_per_eV_per_atom_of_its_element": {"La 5d": 0.74, "La 4f": 0.07, "Ni 3d": 0.4, "Si 3p": 0.28}}, "structure": {"cell": {"a": 6.828, "b": 6.246, "c": 12.18, "beta": 91.49}, "sites": [["La", "4e", 0.0026, 0.1636, 0.3596], ["La", "4e", 0.331, 0.1371, 0.0875], ["Ni", "4e", 0.342, 0.0489, 0.8008], ["Ni", "4e", 0.3424, 0.6562, 0.7782], ["Ni", "4e", 0.3461, 0.5967, 0.98], ["Si", "4e", 0.1319, 0.6705, 0.3941], ["Si", "4e", 0.4974, 0.6366, 0.1491]], "relaxed_in": "r²SCAN", "starting_structure": "a measured one from the Crystallography Open Database"}, "ground_state": {"method": "r²SCAN", "program": "our DFT code", "energy_above_hull_meV_per_atom": 0, "magnetic_order": "none"}, "notes_on_the_results": {"notes": ["Within 1.5 eV of the Fermi level the density of states, per eV and atom and averaged over about 0.1 eV, is highest (2.59) at the lower end of that range. Within 1.5 eV of the Fermi level it is lowest (0.47) at −0.40 eV."]}, "run_times": {"this_property": ["Our DFT code, r²SCAN single point with density of states (28 atoms, 90 k-points, 660-point k-mesh for the density of states): 2.7 min on 16 vCPUs (AMD EPYC)."]}}